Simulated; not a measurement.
{"material": "ZrO2 with Al on 6.25% of the cation sites and compensating vacancies on 1.56% of the O sites, as a (001) film at 0% biaxial strain", "wanted": "its permittivity, stiffness and piezoelectric constants", "series": ["Fluorite oxides with 2 Al on cation sites and 1 anion vacancy, in a cell of 32 formula units, as a (001) film at 0% strain: the host changes", "ZrO2 with 2 X on cation sites and 1 anion vacancy, in a cell of 32 formula units, as a (001) film at 0% strain: the element X changes", "ZrO2 with 2n Al on cation sites and n anion vacancies, in a cell of 32 formula units, as a (001) film at 0% strain: the number n changes", "ZrO2 with 2 Al on cation sites and 1 anion vacancy, in a cell of 32 formula units, as a (001) film: the strain changes"], "method": "Plane-wave PAW DFT in our DFT code, at 0 K, in a neutral periodic cell of 32 formula units, Zr30Al2O63, with a smooth cutoff centred at 570 eV (510 in HSE06). Structures were searched with the learned potential PET-MAD, and relaxed on the forces of r²SCAN+rVV10. The cations are in one fixed quasi-random arrangement. Vacancies and guest anions are on the lowest sites that a search of each stress-free phase found. The search for the tetragonal phase leans against forms in which Hf and Zr lose their eighth bond, so such a form can lie lower. The film is a bulk cell with no surfaces, whose plane is held at this strain from the same composition's stress-free polar phase (positive is tensile). It can stretch and shear out of that plane. The other phases are clamped to that plane, each in the lowest of the orientations that fit it best. One that wasn't found may last in an orientation that fits less well. Values in r²SCAN, PBEsol and LDA are each relaxed again in that functional, on its own lattice. Gaps are between the last filled and the first empty level on four k-points that include Γ, after a search for lower electronic states, and HSE06's are on the r²SCAN+rVV10 structures. Optical permittivities and Born charges are by perturbation theory, on k-points that our DFT code refines. The ions' harmonic response, the stiffness and the Berry phases are by finite differences on the k-point (¼, ¼, ¼).", "definitions": "Permittivities are relative and at fixed strain, stiffnesses are at fixed field, and piezoelectric constants are the proper ones. All are those of one domain, with no part from moving walls, hopping defects or a change of phase. Axes 1, 2 and 3 are x, y and z, which lie along or near each cell's a, b and c. In the polar phase a is the long axis, and c points along the polarisation as counted from the fluorite structure. The tetragonal phase has a cell like the fluorite's, and its fourfold axis is that of its largest shift, which is usually a. d33f is along the normal of the film, with the plane across it clamped. A mean is a third of the trace. Stiffnesses are the slopes of the stress in the strained state, and C13 is that of σ3. The effective polar frequency is that at which one vibration with all the Born charges' strength would give the ions' part of the permittivity. The shifts are means along axis 3, for a field or a strain along it, and linearity is tested only there. Coordinations are Hoppe's effective ones.", "known_errors": ["Mean errors of r²SCAN+rVV10 against measurements at room temperature, with marks that were set beforehand: monoclinic and polar fluorites' static permittivity, 17% on 4 values (mark 25%); bulk yttria-stabilised zirconia's static permittivity, 21% on 4 values (mark 20%) and 44% on 1 change with doping, which misses; doped tetragonal and cubic films' static permittivity, 41% on 6 values (mark 25%), which misses; yttria-stabilised zirconia's optical permittivity, 9% on 1 value (mark 10%).", "For HfO2 and its alloys alone, the sizes were off by these amounts: static permittivity −31 to +145% (8 values).", "For ZrO2 and its alloys alone, the sizes were off by these amounts: static permittivity −11 to +27% (6 values); optical permittivity +9% (1 value).", "Laboratories differ by up to about half on these permittivities. Stiffnesses, piezoelectric constants, strained films and uncompensated vacancies weren't checked against measurements.", "Against denser k-meshes, in one or two doped cells, the semilocal permittivities, stiffnesses and e33 moved by 0.2% at most, and the shears' e by under 2%, but the one k-point splits tetragonal HfO2's two equal principal values by up to 6%.", "In 16 polar cells VASP, along our DFT code's patterns of shifts, differed on average by 2.9% in the ions' part of ε33, 3.7% in e33 and 0.6% in C33.", "In 3 doped hafnias, the standard deviation between two or three quasi-random arrangements was 0 to 2% in the monoclinic phase's mean static permittivity, 1 to 5% in the polar one's, 18 to 39% in the tetragonal one's and 7 to 43% in e33.", "In 5 doped zirconias, the standard deviation between two or three quasi-random arrangements was 0 to 1% in the monoclinic phase's mean static permittivity, 1 to 10% in the polar one's, 2 to 7% in the tetragonal one's and 3 to 32% in e33."], "doubts": ["Some of these results are doubtful; see the notes after them."], "phases": {"polar orthorhombic (Pca2₁)": {"mean_static_permittivity": {"r²SCAN+rVV10": 29.1, "r²SCAN": 29.5, "PBEsol": 31.0, "LDA": 28.3}, "static_permittivity_normal_to_the_film": {"r²SCAN+rVV10": 38.1, "r²SCAN": 37.6, "PBEsol": 40.6, "LDA": 35.9}, "static_permittivity_11_22_33": {"r²SCAN+rVV10": [20.9, 28.3, 38.1], "r²SCAN": [21.2, 29.6, 37.6], "PBEsol": [22.4, 30.0, 40.6], "LDA": [21.4, 27.7, 35.9]}, "mean_optical_permittivity": {"r²SCAN+rVV10": 4.94, "r²SCAN": 4.91, "PBEsol": 5.39, "LDA": 5.37}, "e33_C_per_m2": {"r²SCAN+rVV10": -1.34, "r²SCAN": -1.01, "PBEsol": -1.4, "LDA": -1.5}, "e31_C_per_m2": {"r²SCAN+rVV10": -1.2, "r²SCAN": -1.18, "PBEsol": -1.2, "LDA": -0.88}, "e32_C_per_m2": {"r²SCAN+rVV10": -2.03, "r²SCAN": -1.82, "PBEsol": -2.07, "LDA": -1.73}, "e15_C_per_m2": {"r²SCAN+rVV10": -0.15, "r²SCAN": -0.16, "PBEsol": -0.23, "LDA": -0.17}, "e24_C_per_m2": {"r²SCAN+rVV10": 1.08, "r²SCAN": 1.1, "PBEsol": 1.13, "LDA": 1.04}, "d33f_pm_per_V": {"r²SCAN+rVV10": -3.79, "r²SCAN": -2.71, "PBEsol": -4.56, "LDA": -4.15}, "C11_C22_C33_GPa": {"r²SCAN+rVV10": [317, 380, 392], "r²SCAN": [298, 378, 391], "PBEsol": [305, 364, 374], "LDA": [348, 390, 394]}, "C23_C13_C12_GPa": {"r²SCAN+rVV10": [131, 100, 126], "r²SCAN": [132, 93, 119], "PBEsol": [127, 97, 123], "LDA": [137, 117, 143]}, "C44_C55_C66_GPa": {"r²SCAN+rVV10": [68, 52, 92], "r²SCAN": [67, 49, 86], "PBEsol": [60, 45, 87], "LDA": [68, 59, 101]}, "gap_eV": {"r²SCAN+rVV10": 4.04, "r²SCAN": 4.06, "PBEsol": 3.58, "LDA": 3.6, "HSE06": 5.15}, "lattice_constants_A": {"r²SCAN+rVV10": [5.257, 5.044, 5.07], "r²SCAN": [5.276, 5.054, 5.082], "PBEsol": [5.241, 5.033, 5.058], "LDA": [5.19, 5.0, 5.018]}, "what_explains_them_in_r²SCAN+rVV10": {"angles_deg": [90.5, 90.2, 90.0], "volume_per_cation_site_A3": 33.6, "density_g_per_cm3": 5.866, "by_element": {"Al": {"coordination": 5.0, "bond_A": 1.894, "bader_charge_e": 2.59, "mean_born_charge_e": 3.37, "shift_against_O_pm_per_MV_per_cm": 1.32, "shift_against_O_pm_per_percent_of_strain": -1.4}, "Zr": {"coordination": 6.5, "bond_A": 2.137, "bader_charge_e": 2.69, "mean_born_charge_e": 5.33, "shift_against_O_pm_per_MV_per_cm": 1.46, "shift_against_O_pm_per_percent_of_strain": -0.97}, "O": {"coordination": 3.2, "bond_A": 2.118, "bader_charge_e": -1.36, "mean_born_charge_e": -2.64}}, "mean_stress_in_the_plane_GPa": 0.0, "anions'_mean_polar_shift_A": 0.223, "vacancies'_and_guest_anions'_sites": [{"what": "anion vacancy", "bonded_sites": ["Al", "Zr", "Zr"], "nearest_dopant_A": 2.1}], "effective_polar_frequency_per_cm": 275, "ions'_part_of_the_permittivity_33": {"linear": 33.2, "between fields of ±1 MV/cm": 33.4}, "with_the_ions_clamped": {"e33_C_per_m2": 0.56, "C33_GPa": 437}, "ions'_part_of_e33_C_per_m2": {"linear": -1.9, "between strains of ±0.5%": -1.91}}}, "tetragonal (P4₂/nmc)": {"orientation": "It has its fourfold axis in the film's plane.", "mean_static_permittivity": {"r²SCAN+rVV10": 42.2, "r²SCAN": 39.8, "PBEsol": 47.6, "LDA": 37.6}, "static_permittivity_normal_to_the_film": {"r²SCAN+rVV10": 52.3, "r²SCAN": 49.5, "PBEsol": 57.1, "LDA": 45.7}, "static_permittivity's_principal_values": {"r²SCAN+rVV10": [18.9, 48.9, 58.9], "r²SCAN": [19.0, 44.5, 55.9], "PBEsol": [20.3, 49.7, 72.8], "LDA": [20.1, 45.8, 46.8]}, "mean_optical_permittivity": {"r²SCAN+rVV10": 4.93, "r²SCAN": 4.9, "PBEsol": 5.38, "LDA": 5.39}, "gap_eV": {"r²SCAN+rVV10": 4.24, "r²SCAN": 4.25, "PBEsol": 3.81, "LDA": 3.85, "HSE06": 5.36}, "lattice_constants_A": {"r²SCAN+rVV10": [5.257, 5.044, 5.065], "r²SCAN": [5.276, 5.054, 5.081], "PBEsol": [5.241, 5.033, 5.056], "LDA": [5.19, 5.0, 5.01]}, "share_of_Hf_and_Zr_with_eight_bonds_of_those_that_vacancies_allow": {"r²SCAN+rVV10": 0.84, "r²SCAN": 0.69, "PBEsol": 0.8, "LDA": 0.88}, "what_explains_them_in_r²SCAN+rVV10": {"angles_deg": [89.5, 87.9, 90.0], "volume_per_cation_site_A3": 33.55, "density_g_per_cm3": 5.875, "by_element": {"Al": {"coordination": 4.0, "bond_A": 1.813, "bader_charge_e": 2.59, "mean_born_charge_e": 3.26, "shift_against_O_pm_per_MV_per_cm": 1.31}, "Zr": {"coordination": 6.3, "bond_A": 2.138, "bader_charge_e": 2.69, "mean_born_charge_e": 5.33, "shift_against_O_pm_per_MV_per_cm": 1.98}, "O": {"coordination": 3.1, "bond_A": 2.111, "bader_charge_e": -1.36, "mean_born_charge_e": -2.64}}, "mean_stress_in_the_plane_GPa": 0.6, "anions'_mean_tetragonal_shift_along_a_b_c_A": [0.31, 0.0, 0.04], "vacancies'_and_guest_anions'_sites": [{"what": "anion vacancy", "bonded_sites": ["Al", "Zr", "Zr", "Zr"], "nearest_dopant_A": 2.4}], "effective_polar_frequency_per_cm": 221, "ions'_part_of_the_permittivity_33": {"linear": 47.2, "between fields of ±1 MV/cm": 47.0}}}, "monoclinic (P2₁/c)": {"orientation": "It has its long axis (when stress-free) along the film's normal and its twofold axis in the film's plane.", "mean_static_permittivity": {"r²SCAN+rVV10": 19.2, "r²SCAN": 19.5, "PBEsol": 20.0, "LDA": 19.0}, "static_permittivity_normal_to_the_film": {"r²SCAN+rVV10": 16.3, "r²SCAN": 16.6, "PBEsol": 16.9, "LDA": 16.1}, "static_permittivity's_principal_values": {"r²SCAN+rVV10": [16.0, 20.4, 21.4], "r²SCAN": [16.3, 20.6, 21.7], "PBEsol": [16.6, 21.3, 22.2], "LDA": [15.8, 20.1, 21.1]}, "mean_optical_permittivity": {"r²SCAN+rVV10": 4.79, "r²SCAN": 4.75, "PBEsol": 5.19, "LDA": 5.19}, "gap_eV": {"r²SCAN+rVV10": 4.11, "r²SCAN": 4.12, "PBEsol": 3.57, "LDA": 3.57, "HSE06": 5.19}, "lattice_constants_A": {"r²SCAN+rVV10": [5.257, 5.044, 5.281], "r²SCAN": [5.276, 5.054, 5.308], "PBEsol": [5.241, 5.033, 5.284], "LDA": [5.19, 5.0, 5.233]}, "what_explains_them_in_r²SCAN+rVV10": {"angles_deg": [98.6, 90.5, 90.0], "volume_per_cation_site_A3": 34.6, "density_g_per_cm3": 5.696, "by_element": {"Al": {"coordination": 5.2, "bond_A": 1.924, "bader_charge_e": 2.59, "mean_born_charge_e": 3.34, "shift_against_O_pm_per_MV_per_cm": 0.65}, "Zr": {"coordination": 6.6, "bond_A": 2.134, "bader_charge_e": 2.68, "mean_born_charge_e": 5.24, "shift_against_O_pm_per_MV_per_cm": 0.46}, "O": {"coordination": 3.3, "bond_A": 2.119, "bader_charge_e": -1.36, "mean_born_charge_e": -2.6}}, "mean_stress_in_the_plane_GPa": -0.2, "vacancies'_and_guest_anions'_sites": [{"what": "anion vacancy", "bonded_sites": ["Al", "Zr", "Zr"], "nearest_dopant_A": 2.1}], "effective_polar_frequency_per_cm": 350, "ions'_part_of_the_permittivity_33": {"linear": 11.7, "between fields of ±1 MV/cm": 11.7}}}}, "r²SCAN+rVV10_structure_of_the_polar_phase": {"cell_A": [[10.513, 0.0, 0.0], [0.0, 10.088, 0.0], [-0.037, -0.081, 10.139]], "fractional_positions": {"Al": "0.9992 0.9995 0.9936; 0.7823 0.5053 0.7307", "Zr": "0.9862 0.9945 0.4990; 0.0117 0.7628 0.7557; 0.0139 0.7674 0.2405; 0.9775 0.4917 0.9943; 0.9894 0.4981 0.4974; 0.9996 0.2507 0.7496; 0.0172 0.2542 0.2505; 0.7646 0.9901 0.7575; 0.7572 0.9901 0.2534; 0.7342 0.7406 0.9810; 0.7365 0.7586 0.5008; 0.7674 0.4908 0.2545; 0.7294 0.2703 0.9851; 0.7398 0.2679 0.5141; 0.4937 0.9896 0.0023; 0.4867 0.9925 0.5040; 0.5116 0.7486 0.7476; 0.5183 0.7526 0.2485; 0.4760 0.4873 0.0053; 0.4870 0.4925 0.5056; 0.5074 0.2557 0.7501; 0.5232 0.2573 0.2580; 0.2636 0.9911 0.7564; 0.2698 0.9927 0.2509; 0.2370 0.7563 0.0014; 0.2336 0.7597 0.5009; 0.2568 0.4925 0.7509; 0.2641 0.4891 0.2548; 0.2284 0.2510 0.0014; 0.2368 0.2589 0.5042", "O": "0.8615 0.8542 0.8710; 0.8856 0.8644 0.6217; 0.8617 0.8566 0.3683; 0.9036 0.9148 0.1185; 0.9243 0.5971 0.8208; 0.8180 0.5965 0.5742; 0.9340 0.5957 0.3201; 0.8185 0.5937 0.0813; 0.8403 0.3778 0.8612; 0.8900 0.3720 0.6253; 0.8677 0.3585 0.3750; 0.8820 0.3416 0.1157; 0.9115 0.1084 0.8775; 0.8345 0.1132 0.6083; 0.9246 0.0973 0.3302; 0.6111 0.8812 0.8716; 0.6376 0.8981 0.6235; 0.6150 0.8942 0.3715; 0.6507 0.8767 0.1204; 0.6798 0.6373 0.8124; 0.5647 0.6657 0.5656; 0.6823 0.6549 0.3250; 0.5657 0.6521 0.0690; 0.5902 0.3710 0.8908; 0.6446 0.4032 0.6425; 0.6186 0.3933 0.3839; 0.6340 0.3913 0.1302; 0.6683 0.1460 0.8328; 0.5733 0.1624 0.5771; 0.6859 0.1565 0.3409; 0.6114 0.1321 0.0972; 0.3627 0.8560 0.8764; 0.3851 0.8586 0.6267; 0.3658 0.8570 0.3757; 0.3982 0.8592 0.1244; 0.4255 0.5899 0.8263; 0.3178 0.5940 0.5749; 0.4329 0.5884 0.3229; 0.3118 0.5893 0.0784; 0.3468 0.3583 0.8762; 0.3851 0.3611 0.6278; 0.3687 0.3555 0.3793; 0.3857 0.3492 0.1287; 0.4267 0.0943 0.8344; 0.3242 0.0968 0.5826; 0.4356 0.0934 0.3285; 0.3303 0.0943 0.0769; 0.1066 0.9025 0.8872; 0.1351 0.8960 0.6292; 0.1129 0.8951 0.3770; 0.1536 0.8791 0.1341; 0.1767 0.6613 0.8241; 0.0681 0.6621 0.5767; 0.1787 0.6576 0.3242; 0.0596 0.6611 0.0662; 0.0978 0.3866 0.8720; 0.1346 0.3926 0.6239; 0.1177 0.3920 0.3745; 0.1323 0.3891 0.1232; 0.1702 0.1548 0.8239; 0.0708 0.1571 0.5772; 0.1823 0.1560 0.3289; 0.0707 0.1381 0.0824"}}, "notes_on_the_results": {"doubts": ["In r²SCAN the tetragonal cell has distorted with the cell's own period, and only 69% of the Hf and Zr that could have eight bonds keep them. That can halve its permittivity. The other methods are in a less distorted form."]}, "run_times": ["one phase's search with PET-MAD, and its r²SCAN+rVV10 relaxations in our DFT code, 6 runs (95 atoms): 612 to 2,609 s each on 4 vCPUs (AMD EPYC).", "one phase's r²SCAN+rVV10 relaxations in our DFT code as a clamped film, with starts and steps from PET-MAD, 3 runs (95 atoms): 210 to 513 s each on 8 vCPUs (AMD EPYC, AMD EPYC 9755, Intel Xeon).", "r²SCAN+rVV10 relaxations and responses to fields and strains, for 3 phases, in our DFT code (95 atoms): 7,929 s on 16 vCPUs (Intel Xeon).", "the phases relaxed again in r²SCAN, in our DFT code, with steps from PET-MAD (95 atoms): 415 s on 8 vCPUs (AMD EPYC 9755).", "r²SCAN relaxations and responses to fields and strains, for 3 phases, in our DFT code (95 atoms): 1,813 s on 16 vCPUs (AMD EPYC).", "the phases relaxed again in PBEsol, in our DFT code, with steps from PET-MAD (95 atoms): 158 s on 8 vCPUs (AMD EPYC).", "PBEsol relaxations and responses to fields and strains, for 3 phases, in our DFT code (95 atoms): 2,559 s on 16 vCPUs (Intel Xeon).", "the phases relaxed again in LDA, in our DFT code, with steps from PET-MAD (95 atoms): 308 s on 8 vCPUs (Intel Xeon).", "LDA relaxations and responses to fields and strains, for 3 phases, in our DFT code (95 atoms): 1,655 s on 16 vCPUs (AMD EPYC 9755).", "HSE06 single points in our DFT code, with a search for lower electronic states (95 atoms): 542 s on 16 vCPUs (AMD EPYC)."]}